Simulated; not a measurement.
{"step": "RhCl3* + Al* → RhCl2* + AlCl*", "face": "Rh(111)", "about": "Part of a network of reactions for the thermal atomic layer deposition of Rh on itself. The slab was cut from the crystal at rev-vdW-DF2's lattice (a = 3.811 Å), and is 6.6 Å thick, with its lowest 50% of atoms held. In rev-vdW-DF2's tests of this slab with Cl, CO and an adatom, a finer k-mesh than the energies' moved an energy of adsorption by up to 0.01 eV (0.6%), a wider cell (where the site was the same) by 0.04 eV (2.1%), and more held layers by 0.06 eV (3.0%), where the percentages are of those energies' mean size. The clean slab has no moment in rev-vdW-DF2, but r²SCAN+rVV10 has a magnetic state that is 3 meV an atom lower, which isn't used.", "method": "Plane-wave PAW DFT in our DFT code. rev-vdW-DF2 made the structures and vibrations, from starts that learned potentials proposed, and r²SCAN+rVV10, optB88-vdW and RPBE are single points on those structures. optB88-vdW is close kin to rev-vdW-DF2, so their agreement shows little, and RPBE has no dispersion, so it binds large fragments too weakly. A star marks what is adsorbed. Each fragment is alone in its cell on a clean face, where a film that grows is crowded and rough. Energies are electronic, with no zero-point energy unless they say so. The slab is Rh64, with its lowest 32 atoms held, in a cell of 1.01 nm² by 25 Å, with a dipole correction. Its k-mesh is 2×2 shifted for structures and 3×3 shifted for energies, which are extrapolated from a Gaussian smearing of 0.2 eV. Each energy had a search for lower electronic states. rev-vdW-DF2's also tested for a magnet, and the other methods have spin only where it found one. Wavenumbers are with the slab held still, so by the reduced mass the stretch of a bond to one of its atoms is too low, by up to about half where that atom is much the lighter. Reactants and products are each at their lowest found, and apart, from runs that aren't among those timed here. For a metal complex that any cycle doses, a whole silane, H2, O2, O3 and N2O, that is only among the forms in which it lands from the gas. Atoms count as bonded within 1.22 times the sum of their covalent radii plus 0.1 Å, and hollows of different stacking aren't told apart.", "search": "The learned potential PET-MAD began 18 scans and 40 guesses with the bonds half made, and refined the lowest, which it also tried at 24 other places. Another learned potential climbed from 32 copies of the lowest tops. DFT tried 3 of the lowest paths, and a lower one may exist. Moves between sites and conformers are taken to be faster than the step. One calculator jumped between all these structures, which is the likely cause of any warning on its trajectory's energy.", "known_errors": ["Against 15 barriers of small molecules on Ru, Rh, Ir and NiAl, derived from measurements (three are those of functionals that match molecular beams, one of them RPBE), the mean absolute error was 0.41 eV (46% of the mean size) in rev-vdW-DF2, 0.50 (55%) in r²SCAN+rVV10, 0.35 (39%) in optB88-vdW and 0.16 (18%) in RPBE. On average rev-vdW-DF2 put the 7 from the gas 0.56 eV (77%) too low, the 5 splittings on the surface 0.29 eV (31%) too low and the 3 recombinations 0.28 eV (22%) too high. In rev-vdW-DF2, 29 differences between them of over 0.2 eV (0.87 on average) were 58% off, and 86% had the right sign. So rev-vdW-DF2 missed our pass mark (0.2 eV and 25%, with differences under 50% off and 85% right in sign). RPBE met it. Trends between faces are barely tested. No measured case had a halogen, a precursor or a large ligand, or was on Mo or a silicide.", "In all 26 whole reactions that were checked against tabulated enthalpies (of metal halides, carbonyls and RuO₄), all four methods put the way from the gaseous precursor to the film too far uphill, by a mean 1.6 to 1.9 eV a molecule (47% to 57% of the mean size). Their spread doesn't show this error, and how it's shared among the steps is unknown.", "A random 162 steps were searched again on PET-MAD alone, about three times as hard and from another seed. In rev-vdW-DF2 its top was over 0.1 eV lower (about 14% of a typical barrier) in 24, and that much higher in 11. Only 10 of the lower ones were converged saddles that lead to the products, and those were at most 0.5 eV lower.", "As a test of the program alone, VASP made r²SCAN+rVV10 single points on the same structures for 1099 steps of smaller fragments without spin. Its barriers differed from our DFT code's by a mean 0.004 eV (0.6% of their mean size), and by at most 0.03."], "outcome": "On the lowest proposed path DFT found no saddle, and its start relaxed straight to the products. The top is no stationary point: DFT relaxed it with its reacting coordinates held where PET-MAD's path was highest, and with springs on any other bond within the adsorbate that was about to part.", "top_above_the_reactants_eV": {"rev-vdW-DF2": -0.06, "r²SCAN+rVV10": -0.03, "optB88-vdW": -0.03, "RPBE": -0.29, "range": "0.26 eV, 254% of their mean size (0.03 eV without RPBE)"}, "reaction_energy_eV": {"rev-vdW-DF2": -0.83, "r²SCAN+rVV10": -0.9, "optB88-vdW": -0.85, "RPBE": -1.29, "range": "0.46 eV, 48% of their mean size (0.07 eV without RPBE)", "signs": "agree"}, "rates": {"about": "By transition-state theory, at kT/h over the highest in free energy of the top and the two sides, with no tunnelling, diffusion or count of equivalent paths. Where two fragments meet, a constant is per site, and is to be multiplied by both coverages. The adsorbate's atoms vibrate harmonically on a rigid slab, with imaginary modes and those under 50 cm⁻¹ raised to that, which understates the entropy of what is loosely bound.", "°C": [200, 300, 400], "forward": {"rev-vdW-DF2_zero_point_change_to_the_top_eV": 0.0, "rev-vdW-DF2_prefactor_over_the_top_at_300_°C_per_s": "1.0e+12", "log10_rate_constant_per_s": {"rev-vdW-DF2": [12.6, 12.5, 12.4], "r²SCAN+rVV10": [12.3, 12.2, 12.2], "optB88-vdW": [12.3, 12.2, 12.2], "RPBE": [13.0, 13.1, 13.1], "range": [0.7, 0.9, 0.9], "range_without_RPBE": [0.3, 0.3, 0.2]}}, "backward": {"rev-vdW-DF2_zero_point_change_to_the_top_eV": -0.01, "rev-vdW-DF2_prefactor_over_the_top_at_300_°C_per_s": "7.4e+11", "log10_rate_constant_per_s": {"rev-vdW-DF2": [3.7, 5.1, 6.1], "r²SCAN+rVV10": [2.7, 4.3, 5.4], "optB88-vdW": [3.2, 4.7, 5.8], "RPBE": [-0.8, 1.7, 3.5], "range": [4.5, 3.4, 2.6], "range_without_RPBE": [1.0, 0.8, 0.7]}}}, "in_rev-vdW-DF2": {"apart": {"RhCl3*": "Rh to 3 Rh; Cl to 1 Rh (×3)", "Al*": "Al to 3 Rh", "AlCl*": "Al to 3 Rh", "RhCl2*": "Rh to 3 Rh; Cl to 2 Rh; Cl to 1 Rh"}, "along_the_path": {"top": {"eV_against_the_top_on_the_structures_mesh": 0.0, "parting_Rh1–Cl3_Å": 2.29, "forming_Cl3–Al5_Å": 3.63, "bonded": "Rh to 3 Rh; Cl to 2 Rh; Cl to 1 Rh; Al to 3 Rh"}, "after": {"eV_against_the_top_on_the_structures_mesh": -1.02, "parting_Rh1–Cl3_Å": 3.54, "forming_Cl3–Al5_Å": 2.12, "bonded": "Rh to 3 Rh; Cl to 2 Rh; Cl to 1 Rh; Al to 3 Rh"}}, "at_the_top": {"bonds_to_the_slab_Å": {"Rh1–Rh(s)": [2.61, 2.73, 2.82], "Cl2–Rh(s)": [2.43, 2.46], "Cl4–Rh(s)": [2.35], "Al5–Rh(s)": [2.4, 2.43, 2.7]}, "own_bonds_Å": {"Rh1–Cl2": 2.51, "Rh1–Cl3": 2.29, "Rh1–Cl4": 2.34, "Rh1–Al5": 2.44}, "bader_charge_e": 0.38, "bader_charges_e": {"Rh1": 0.05, "Cl2": -0.35, "Cl3": -0.43, "Cl4": -0.33, "Al5": 1.44}, "work_function_eV": {"clean": 5.43, "with_it": 5.89}, "d_band_centre_of_the_bonded_atoms_when_clean_eV": -1.77, "largest_move_of_a_slab_atom_Å": 0.1, "wavenumbers_cm-1": "16 45 64 77 95 112 128 141 150 219 238 257 275 293 336", "structure_Å": "Rh1 0.00 0.00 2.22; Cl2 -1.29 2.15 2.03; Cl3 -0.06 0.22 4.50; Cl4 1.91 -1.34 2.38; Al5 -1.60 -1.82 1.91; Rh(s) -1.63 0.78 0.05; Rh(s) -0.21 -1.50 -0.05; Rh(s) 1.11 0.84 0.01; Rh(s) -0.26 3.18 0.05; Rh(s) 2.44 -1.50 0.10; Rh(s) -1.62 -3.82 0.09; Rh(s) -3.06 -1.50 0.03"}}, "notes": ["Another path has a saddle in rev-vdW-DF2, at +0.18 eV from this top.", "In rev-vdW-DF2, RPBE the top lies below the reactants or the products, so the barrier is only the rise to the higher of those."], "notes_on_the_results": {"doubts": ["The minimum just after the top lies 0.21 eV below the products apart, so the way back from there is that much higher."]}, "run_times": ["a search for a fragment's poses with the learned potential PET-MAD (68 atoms): 788 s on 16 vCPUs (AMD EPYC).", "a search for a step's saddles with the learned potential PET-MAD (69 atoms): 3,067 s on 16 vCPUs (Intel Xeon).", "rev-vdW-DF2 search for a saddle and its ends in our DFT code, with the learned potential PET-MAD choosing the steps, 2 runs (69 atoms): 1,330 to 1,528 s each on 16 vCPUs (Intel Xeon).", "rev-vdW-DF2 relaxation of a slab in our DFT code (64 atoms): 27 s on 16 vCPUs (AMD EPYC).", "rev-vdW-DF2 single point on a slab in our DFT code, with a search for lower electronic states, 3 runs (64 to 69 atoms): 18 to 399 s each on 16 vCPUs (AMD EPYC, Intel Xeon).", "r²SCAN+rVV10 single point on a slab in our DFT code, with a search for lower electronic states, 2 runs (64 to 69 atoms): 101 to 289 s each on 16 vCPUs (AMD EPYC, Intel Xeon).", "optB88-vdW single point on a slab in our DFT code, with a search for lower electronic states, 2 runs (64 to 69 atoms): 38 to 40 s each on 16 vCPUs (AMD EPYC).", "RPBE single point on a slab in our DFT code, with a search for lower electronic states, 2 runs (64 to 69 atoms): 29 to 72 s each on 16 vCPUs (AMD EPYC, Intel Xeon).", "searches for saddles and their ends with a learned potential, and not DFT (69 atoms): 20 s on one shared H100.", "rev-vdW-DF2 force constants of an adsorbate by finite differences in our DFT code (69 atoms): 743 s on 16 vCPUs (Intel Xeon)."]}